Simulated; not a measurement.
{"formula": "CaBiO(PO4)", "space_group": "P-1", "property": "surface energy and band edges", "of": {"face": "(0 0 1)", "termination": "O, with Bi at 0.09 Å beneath it as cut"}, "method": {"name": "r²SCAN on a slab, with HSE06 for the band edges that are marked so", "program": "dft", "known_error": "In our tests on ten faces, ionisation energies were on average 0.4 eV off in HSE06 and 0.8 in r²SCAN, and up to 1.1 and 1.7 too low (MgO), and seven faces' affinities 0.3 and 0.4 eV off on average, and up to 0.9 and 1.2; the surface energy is untested."}, "notes": ["The cut breaks 11.0 Bi–O (2.22 to 2.36 Å) and 5.5 Ca–O (2.58 Å) bonds per nm², for the two new faces together.", "The slab is bare and stoichiometric. A learned potential (PET-OMat) chose its cut and starting positions, from which r²SCAN relaxed it, with its middle held. A reconstruction may have been missed.", "The remaining notes are on the crystal's structure and ground state.", "With spin–orbit coupling a gap in r²SCAN is usually too narrow, so it needn't be nearer the real one than the gap without."], "values": {"surface_energy_J_per_m2": 0.92, "ionisation_energy_eV": 5.95, "electron_affinity_eV": 1.83, "ionisation_energy_hse06_eV": 6.37, "electron_affinity_hse06_eV": 1.58, "gap_at_face_eV": 4.12, "tensile_surface_stress_averaged_over_directions_N_per_m": -0.6, "outer_atoms_move_out_from_slab_middle_A": {"O": -0.08}}, "structure": {"cell": {"a": 5.569, "b": 6.676, "c": 6.923, "alpha": 106.25, "beta": 108.14, "gamma": 101.09}, "sites": [["Ca", "2i", 0.1677, 0.1047, 0.3208], ["Bi", "2i", 0.3918, 0.7286, 0.9488], ["P", "2i", 0.2009, 0.6671, 0.3808], ["O", "2i", 0.0202, 0.2307, 0.6075], ["O", "2i", 0.0869, 0.4234, 0.2302], ["O", "2i", 0.2484, 0.9991, 0.9628], ["O", "2i", 0.3775, 0.8036, 0.2984], ["O", "2i", 0.39, 0.6886, 0.6078]], "relaxed_in": "r²SCAN", "starting_structure": "a guess, made by putting other elements into another crystal's structure, and relaxing or resizing it with learned potentials", "slab": {"atoms": 48, "thickness_A": 18.4, "surface_cell": {"a": 5.57, "b": 6.68, "gamma": 101.1}}}, "ground_state": {"method": "r²SCAN", "program": "dft", "energy_above_hull_meV_per_atom": 0, "magnetic_order": "none"}, "notes_on_the_results": {"notes": ["The values leave out spin–orbit coupling, which takes the crystal's gap from 4.12 to 3.78 eV, and can move both band edges.", "The remaining notes are on the crystal's structure and ground state.", "Without spin–orbit coupling, a wide gap in r²SCAN of an oxide of Bi is typically within about 10% of the measured edge of absorption."]}, "run_times": {"this_property": ["The learned potential PET-OMat, first guess at the structure, which DFT may not use (16 atoms): 13 s on 4 vCPUs (AMD EPYC).", "The learned potential PET-OMat, screening and relaxations of candidate slabs, 3 runs (at most 128 atoms): from 98 s (1 face) to 10 min (16 faces) on 16 vCPUs (AMD EPYC), summing to 15 min.", "r²SCAN relaxation in a fixed cell, 6 runs (9 k-points, cell with vacuum): from 18 s (32 atoms, 7 steps) to 32 s (48 atoms, 7 steps) on 16 vCPUs (AMD EPYC), summing to 2.6 min.", "r²SCAN single point, 6 runs (cell with vacuum): from 13 s (32 atoms, 12 k-points) to 18 s (48 atoms, 12 k-points) on 16 vCPUs (AMD EPYC), summing to 94 s.", "r²SCAN single point, 6 runs: from 11 s (16 atoms, 45 k-points) to 27 s (48 atoms, 4 k-points, cell with vacuum) on 4 vCPUs (AMD EPYC), summing to 1.8 min.", "r²SCAN single point with band energies, 3 runs (cell with vacuum): from 43 s (64 atoms, 9 k-points, bands at 20 k-points) to 45 s (48 atoms, 12 k-points, bands at 29 k-points) on 16 vCPUs (AMD EPYC), summing to 2.2 min.", "r²SCAN single point with band energies (16 atoms, 36 k-points, bands at 1 k-point): 9 s on 4 vCPUs (AMD EPYC).", "HSE06 single point with band energies (16 atoms, 36 k-points, bands at 4 k-points): 15 s on 16 vCPUs (AMD EPYC).", "HSE06 single point, 3 runs (cell with vacuum): from 37 s (32 atoms, 6 k-points) to 42 s (48 atoms, 4 k-points) on 16 vCPUs (AMD EPYC), summing to 2.0 min.", "Together these used 6.4 vCPU-hours.", "These runs were for 3 cuts of its faces together."]}}